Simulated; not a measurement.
{"material": "amorphous SiO₂/largely crystalline HfO₂ with an oxide layer of Lu", "family": "dipole layers between amorphous silica and largely crystalline hafnia", "design": {"dopant": "Lu", "codopant": null, "share": 50}, "added_cations_1e14_per_cm2": {"Lu": 7.26}, "method": "Learned potentials made this structure. NEP89 quenched the two films, and PET-MAD relaxed them, and then, with every mass set to 25 u, melted the middle of the stack at 5000 K, held it at 3200 K for 4.5 ps, cooled it to 1400 K in 9 ps and then to 100 K, and relaxed it. r²SCAN at 500 eV (PAW, Γ point, dipole correction) then relaxed it for up to 12 steps, towards 0.12 eV/Å. Atoms tagged 0 stayed where the potentials put them, and those tagged 2 moved as one body. The undoped stacks' and crystalline oxides' values were calculated beforehand in the DFT code, with the same PAW files. A threshold shift is the vacuum step of a blank, which is the same stack with a layer of HfO₂, less this stack's.", "check_against_measurements": "This method missed its check: for six elements, differences between mean shifts were 0.32 V off, where 0.25 was allowed and predicting no change gives 0.44. That supports a large change's direction, and not its size. The other quantities are unchecked. No measured shift was compared for Lu.", "limits": "There is no silicon channel, gate metal or fixed charge, and the layer was put at the interface by hand. The potentials have no explicit long-range electrostatics. PET-MAD's energies favour large dipoles more than r²SCAN's do, so it probably exaggerates differences between layers. The slab's free faces can set its gap. The melt's height is fixed by an assumed volume for each oxide, which the added thickness mostly repeats.", "note": "This is one small glass. Its step scatters from glass to glass by 0.6 to 1.2 V, depending on the layer, so only the mean of many is a prediction. A state's shares are as the DFT code divides it among the atoms, and another division would give other shares.", "zero_of_the_shifts": "The blank only adds HfO₂ to HfO₂, which should shift nothing, yet its vacuum step lies 0.26 ± 0.05 V from that of the stack with no layer, for an unknown cause. So the zero of these shifts is unsure by about that much, and those from the blank were mostly more negative than the measured ones. This layer's mean shift is negative from the blank and positive from the stack with no layer, so the calculation doesn't show which way it moves a threshold.", "threshold_shift_of_all_cells_V": {"mean": -0.252, "standard_error": 0.076, "cells": 128, "mean_from_the_stack_with_no_layer": 0.013}, "r2SCAN": {"vacuum_step_hafnia_less_silica_eV": -2.37, "slab_gap_eV": 3.061, "highest_filled_state_shares": {"O": 0.83, "Si": 0.02, "Hf": 0.0, "Lu": 0.15}, "lowest_empty_state_shares": {"O": 0.43, "Si": 0.0, "Hf": 0.57, "Lu": 0.0}, "threshold_shift_V": 1.005, "largest_force_left_eV_per_angstrom": 0.117, "dopants": {"Lu": {"effective_coordination_number": 4.77, "oxygen_bond_angstrom": 2.171, "share_of_its_oxygens_on_Si": 0.58, "share_of_its_oxygens_on_Hf": 0.42}}, "Si_O_Si_bridges": 39, "oxygens_on_one_Si": 18, "O_O_bonds": 0}, "structure_from_the_learned_potentials": {"cell_angstrom": [10.5, 10.5, 29.0], "elements": "O O O O O Si Si O Si Si Si Si O O O O O O Si O O O Si O Si Si O Si Si O O O O O O Si O O O O Si O O O O Si Si Si O O O Si Si Si O O O O O O O Si O O O Si O O Si Si O O Hf O O O Hf Hf O O O O Hf O O Hf O O Hf O Hf O O O Hf O O O O O Hf Hf O O O O O O O Hf O O O O O O O Hf Hf Hf Hf O O O O O Hf O O Hf Hf O O Hf Hf O O Hf Hf O Hf Hf O O O Lu Lu Lu O O Lu O O O O Lu O O Lu O O Lu O Lu", "tags": "00011101110100101100001110110011101000110001010010101100001001111000111112211211212111211122221112222112222221121112112221112222221211211211122111111111111111111111", "positions_angstrom": [[0.65, 7.372, 8.599], [7.923, 1.244, 8.828], [8.606, 9.774, 5.815], [4.427, 9.292, 13.244], [2.711, 10.008, 11.194], [7.802, 6.566, 9.984], [7.054, 9.508, 6.257], [6.432, 6.65, 10.823], [8.32, 2.769, 9.19], [4.958, 6.42, 11.468], [3.577, 5.791, 7.19], [4.653, 10.419, 14.433], [9.646, 9.429, 8.122], [1.666, 3.479, 5.263], [8.915, 7.793, 10.105], [0.365, 2.667, 7.361], [10.113, 7.914, 17.243], [1.62, 6.122, 10.847], [6.63, 6.561, 6.993], [2.725, 1.775, 6.884], [2.504, 6.864, 6.59], [7.392, 6.573, 8.437], [0.775, 8.868, 16.546], [1.937, 3.583, 10.289], [8.401, 2.373, 15.481], [6.426, 0.661, 8.565], [5.586, 0.593, 9.915], [0.554, 2.944, 10.878], [10.016, 9.482, 6.554], [9.395, 3.806, 5.49], [9.838, 2.869, 9.796], [8.687, 5.397, 10.633], [5.02, 7.72, 18.668], [0.58, 0.2, 6.371], [8.858, 2.64, 13.927], [1.262, 1.297, 7.374], [8.175, 3.65, 7.803], [7.003, 2.709, 5.564], [7.296, 3.069, 10.412], [1.17, 4.742, 16.143], [0.353, 3.848, 6.214], [1.536, 0.612, 8.803], [5.041, 6.431, 7.281], [0.828, 7.928, 15.182], [3.737, 4.37, 6.444], [1.868, 7.045, 14.28], [5.783, 1.675, 5.873], [3.136, 2.977, 5.879], [6.18, 3.477, 12.834], [4.432, 2.27, 5.146], [0.853, 1.345, 11.27], [7.929, 3.869, 6.216], [2.622, 5.1, 10.181], [1.438, 0.122, 10.36], [6.676, 9.743, 7.83], [6.801, 7.912, 6.088], [5.627, 1.62, 7.507], [6.175, 0.134, 5.431], [4.123, 5.156, 10.867], [0.434, 5.36, 6.831], [0.163, 8.031, 6.138], [10.138, 8.462, 9.293], [0.349, 9.399, 10.436], [7.131, 3.397, 15.783], [4.124, 7.792, 11.113], [0.928, 6.899, 7.044], [2.892, 5.455, 8.621], [7.207, 5.324, 6.106], [3.344, 8.79, 12.086], [7.415, 9.892, 15.803], [5.194, 1.272, 13.79], [1.05, 5.785, 13.73], [1.707, 7.764, 19.418], [1.526, 0.203, 21.841], [10.271, 8.309, 23.851], [4.307, 4.49, 18.457], [8.673, 8.596, 18.877], [3.274, 1.62, 22.325], [9.253, 5.36, 15.998], [8.38, 9.316, 14.648], [6.775, 0.25, 23.796], [10.054, 4.463, 19.122], [10.272, 6.868, 22.328], [7.067, 6.968, 15.485], [7.079, 9.342, 19.825], [1.812, 1.368, 15.828], [5.022, 7.983, 22.038], [2.926, 1.98, 20.21], [10.46, 5.76, 17.517], [5.787, 9.61, 15.376], [5.023, 9.456, 23.426], [8.534, 5.455, 21.842], [3.273, 0.251, 23.798], [8.52, 7.981, 22.04], [3.78, 2.34, 18.359], [1.889, 6.316, 18.011], [9.812, 2.695, 16.186], [6.769, 8.309, 23.854], [5.023, 2.734, 22.034], [6.774, 5.499, 23.797], [5.023, 4.206, 23.425], [1.167, 3.584, 20.04], [9.687, 8.02, 12.79], [10.276, 5.5, 23.801], [3.273, 5.501, 23.799], [3.274, 8.311, 23.852], [8.534, 0.203, 21.842], [1.525, 5.453, 21.842], [10.275, 0.249, 23.799], [10.49, 4.026, 14.494], [6.844, 6.666, 20.329], [8.523, 2.732, 22.039], [4.954, 0.728, 18.638], [10.358, 6.989, 20.087], [3.542, 2.889, 16.323], [1.522, 7.981, 22.041], [9.008, 5.401, 13.473], [3.071, 4.985, 16.798], [3.272, 6.871, 22.327], [6.771, 6.87, 22.328], [1.523, 9.456, 23.427], [2.147, 1.166, 17.871], [6.79, 4.517, 18.891], [2.948, 9.406, 19.98], [5.028, 0.207, 21.841], [10.275, 3.059, 23.849], [8.524, 9.455, 23.427], [6.771, 3.06, 23.85], [1.526, 2.732, 22.038], [1.526, 4.205, 23.426], [1.488, 0.311, 19.581], [3.275, 3.059, 23.851], [7.644, 0.984, 15.785], [5.045, 5.975, 19.608], [6.772, 1.622, 22.326], [2.054, 3.681, 18.387], [3.266, 0.16, 15.212], [8.526, 4.205, 23.426], [5.121, 9.525, 19.63], [0.169, 1.87, 20.151], [8.285, 5.309, 19.794], [10.274, 1.618, 22.325], [5.024, 5.456, 21.84], [3.211, 6.648, 20.277], [8.44, 6.534, 18.249], [5.135, 7.214, 14.843], [6.198, 1.525, 11.671], [9.016, 7.19, 14.674], [1.918, 8.916, 17.676], [2.269, 8.012, 13.03], [8.121, 3.938, 12.224], [10.454, 9.548, 19.411], [5.005, 5.194, 15.89], [5.123, 6.302, 13.052], [7.861, 0.451, 12.08], [5.313, 3.301, 14.659], [1.373, 2.565, 14.371], [0.476, 10.342, 15.949], [9.395, 10.071, 12.918], [7.803, 9.332, 17.257], [0.001, 3.779, 12.148], [10.33, 6.229, 11.858], [3.056, 6.671, 15.316], [7.119, 5.293, 16.745]]}, "structure_after_r2SCAN": {"cell_angstrom": [10.5, 10.5, 29.0], "elements": "O O O O O Si Si O Si Si Si Si O O O O O O Si O O O Si O Si Si O Si Si O O O O O O Si O O O O Si O O O O Si Si Si O O O Si Si Si O O O O O O O Si O O O Si O O Si Si O O Hf O O O Hf Hf O O O O Hf O O Hf O O Hf O Hf O O O Hf O O O O O Hf Hf O O O O O O O Hf O O O O O O O Hf Hf Hf Hf O O O O O Hf O O Hf Hf O O Hf Hf O O Hf Hf O Hf Hf O O O Lu Lu Lu O O Lu O O O O Lu O O Lu O O Lu O Lu", "tags": "00011101110100101100001110110011101000110001010010101100001001111000111112211211212111211122221112222112222221121112112221112222221211211211122111111111111111111111", "positions_angstrom": [[0.65, 7.372, 8.599], [7.923, 1.244, 8.828], [8.606, 9.774, 5.815], [4.539, 9.596, 13.178], [2.809, 10.133, 11.11], [7.811, 6.594, 9.976], [7.054, 9.508, 6.257], [6.481, 6.641, 10.916], [8.307, 2.778, 9.172], [4.986, 6.419, 11.544], [3.577, 5.791, 7.19], [4.725, 10.793, 14.34], [9.646, 9.429, 8.122], [1.666, 3.479, 5.263], [8.917, 7.843, 10.1], [0.365, 2.667, 7.361], [10.287, 8.408, 17.36], [1.655, 6.182, 10.873], [6.63, 6.561, 6.993], [2.725, 1.775, 6.884], [2.504, 6.864, 6.59], [7.392, 6.573, 8.437], [0.86, 9.312, 16.477], [1.955, 3.612, 10.287], [8.252, 2.831, 15.47], [6.426, 0.661, 8.565], [5.598, 0.601, 9.923], [0.564, 3.007, 10.899], [10.016, 9.482, 6.554], [9.395, 3.806, 5.49], [9.804, 2.887, 9.863], [8.777, 5.457, 10.552], [5.04, 8.282, 18.601], [0.58, 0.2, 6.371], [8.896, 2.889, 13.974], [1.262, 1.297, 7.374], [8.175, 3.65, 7.803], [7.003, 2.709, 5.564], [7.243, 3.197, 10.304], [1.122, 5.209, 16.131], [0.353, 3.848, 6.214], [1.536, 0.612, 8.803], [5.041, 6.431, 7.281], [0.735, 8.368, 15.11], [3.737, 4.37, 6.444], [1.782, 7.427, 14.264], [5.783, 1.675, 5.873], [3.136, 2.977, 5.879], [6.261, 3.745, 12.653], [4.432, 2.27, 5.146], [0.838, 1.368, 11.286], [7.929, 3.869, 6.216], [2.623, 5.143, 10.184], [1.46, 0.158, 10.35], [6.676, 9.743, 7.83], [6.801, 7.912, 6.088], [5.627, 1.62, 7.507], [6.175, 0.134, 5.431], [4.124, 5.21, 10.883], [0.434, 5.36, 6.831], [0.163, 8.031, 6.138], [10.162, 8.482, 9.282], [0.434, 9.391, 10.402], [6.965, 3.867, 15.571], [4.237, 7.86, 11.25], [0.928, 6.899, 7.044], [2.892, 5.455, 8.621], [7.207, 5.324, 6.106], [3.453, 8.989, 12.066], [7.463, 10.323, 15.772], [5.122, 1.692, 13.689], [0.956, 6.176, 13.713], [1.699, 8.358, 19.26], [1.535, 0.855, 21.783], [10.28, 8.96, 23.793], [4.231, 5.003, 18.521], [8.751, 9.093, 18.867], [3.283, 2.272, 22.267], [9.239, 5.962, 15.905], [8.45, 9.775, 14.616], [6.784, 0.902, 23.738], [10.074, 5.056, 19.123], [10.281, 7.52, 22.27], [7.0, 7.37, 15.311], [7.124, 9.877, 19.774], [2.026, 1.732, 15.825], [5.031, 8.635, 21.98], [2.966, 2.596, 20.177], [10.437, 6.271, 17.45], [5.856, 10.036, 15.301], [5.032, 10.108, 23.368], [8.543, 6.106, 21.784], [3.282, 0.903, 23.74], [8.529, 8.632, 21.982], [3.864, 2.856, 18.318], [1.862, 6.686, 18.085], [9.502, 3.423, 16.29], [6.778, 8.961, 23.796], [5.032, 3.386, 21.976], [6.783, 6.151, 23.739], [5.032, 4.858, 23.367], [1.218, 4.189, 19.939], [9.681, 8.378, 12.666], [10.285, 6.152, 23.743], [3.282, 6.153, 23.741], [3.283, 8.962, 23.794], [8.543, 0.855, 21.784], [1.534, 6.105, 21.784], [10.284, 0.9, 23.741], [10.414, 4.403, 14.557], [6.84, 7.225, 20.271], [8.532, 3.384, 21.981], [5.054, 1.293, 18.665], [10.28, 7.655, 20.059], [3.598, 3.334, 16.28], [1.531, 8.633, 21.983], [8.981, 5.631, 13.347], [3.018, 5.428, 16.8], [3.28, 7.523, 22.269], [6.78, 7.522, 22.27], [1.532, 10.108, 23.369], [2.311, 1.566, 17.856], [6.782, 5.056, 18.816], [2.951, 9.984, 19.888], [5.037, 0.859, 21.783], [10.284, 3.711, 23.791], [8.532, 10.107, 23.369], [6.78, 3.712, 23.792], [1.535, 3.383, 21.98], [1.534, 4.857, 23.368], [1.531, 0.927, 19.597], [3.284, 3.711, 23.793], [7.596, 1.423, 15.878], [5.026, 6.558, 19.549], [6.781, 2.274, 22.268], [2.017, 4.048, 18.252], [3.326, 0.438, 15.114], [8.536, 4.857, 23.368], [5.171, 10.064, 19.592], [0.192, 2.496, 20.114], [8.266, 5.861, 19.735], [10.284, 2.27, 22.267], [5.033, 6.108, 21.782], [3.229, 7.294, 20.228], [8.444, 7.048, 18.18], [5.048, 7.571, 14.771], [6.128, 1.769, 11.582], [8.931, 7.564, 14.47], [2.134, 9.241, 17.452], [2.323, 8.34, 13.033], [8.255, 3.985, 12.113], [10.588, 10.115, 19.296], [4.972, 5.711, 15.965], [5.025, 6.216, 13.162], [7.907, 0.911, 12.063], [5.213, 3.949, 14.345], [1.325, 2.959, 14.523], [0.563, 10.814, 15.974], [9.452, 10.474, 12.846], [7.868, 9.703, 17.198], [0.076, 3.877, 12.159], [10.316, 6.485, 11.783], [2.96, 7.054, 15.304], [7.113, 5.726, 16.646]]}, "run_times": ["melt and quench of 2 cells with the learned potential PET-MAD, 64 runs (164 atoms): 2,737 to 4,659 s each on 4 vCPUs (AMD EPYC, Intel Xeon).", "r²SCAN relaxation, 128 runs (164 atoms): 130 to 1,307 s each on 16 vCPUs (AMD EPYC, Intel Xeon).", "HSE06 single point, 4 runs (164 atoms): 473 to 563 s each on 16 vCPUs (AMD EPYC)."]}